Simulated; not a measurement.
{"title": "Diffusion of Pd through IrSi, by Si vacancies", "series": ["Guests in IrSi, on the Si site", "Pd in silicides, on a non-metal's site"], "method": "Plane-wave PAW DFT in our DFT code, in a neutral periodic cell of the ideal crystal, of fixed size, at 0 K, with no zero-point energy or spin–orbit coupling. The learned potential PET-OMat-S 1.0 proposed starting structures, and gives none of the values. r²SCAN relaxed them with quicker settings: a 2×2×2 k-mesh, a smearing of 0.2 eV, coarser grids, larger cores for a host's late metals, and plane waves that fade out around 390 eV. r²SCAN's energies are single points at those structures, on a 6×6×5 mesh (interpolated from a coarser one) with that cutoff at 570 eV and a search for lower electronic and magnetic states, and are extrapolated from a smearing of 0.1 eV to none. PBEsol, RPBE and optB86b-vdW gave single points on the coarse mesh, with spin only where r²SCAN has moments and with those structures stretched to each one's own lattice, and take r²SCAN's correction for the mesh.", "search": "The potential found 30 forms and tried 85 paths between them. r²SCAN then made 18 relaxations, screened the saddles that could matter by single points, and made 12 climbing-image elastic bands, from bent starts. No saddle's vibrations were calculated. The search allows one vacancy, within 4.9 Å of the guest, and at most one host atom on a wrong site, so it leaves out clusters of vacancies. This is diffusion through the perfect lattice, while in a real film grain boundaries are often much faster.", "definitions": "The migration barrier is the highest saddle of the lowest path found on which the guest can travel without end, over the defect's lowest form. The pair has to travel as a whole, so the vacancy must also get round the guest, or leave it and come back. A binding energy is positive where the two attract. The activation energies are the highest saddle over the lone guest on its site, with and without the cost of making the vacancy, and hold at low temperature while few guests are paired. But where a vacancy costs less than the binding energy, most guests on these sites are paired in equilibrium, so the one with equilibrium vacancies counts from the pair, and equals the migration barrier. Clusters aren't allowed for. A guest that prefers another sort of site has to pay that difference too. A removed host atom goes to a reservoir at either of two limits. Each is where the host meets that pure element (face-centred cubic Ir; diamond-cubic Si) or, if that comes first, where the other element's vacancies cost nothing. Each method has its own limits, which are named as in r²SCAN. These are outer bounds, which ignore antisites, the host's other compounds and any that the guest would form. A relaxation volume is by how much the defect would swell the crystal at a fixed shape (which the bulk modulus also assumes), and directions are on the conventional cell's three axes.", "known_errors": "Against measurements, the main method's activation energies with equilibrium vacancies, taken at a pure element's chemical potential or midway between the two and not at these records' narrower limits, were 51% off on average (2.25 eV, and at worst 101% too high, for Mo in MoSi₂) for 10 cases in TiC, ZrC, NbC, NiAl, MoSi₂, TiSi₂, CoSi₂ and TiN, and 9 were too high. That misses our mark for the values. The other functionals erred alike. The cell's size and the search's limits explain a part. The rest, which wasn't tested, is probably that real samples are off stoichiometry, and diffuse by clusters of defects or along boundaries. So diffusion in a real film may be many decades faster. The barrier wasn't checked apart from the other terms. In tests, a final mesh 1.6 times as dense moved 9 barriers by 0.01 eV on average (0.4% of their size, and 0.03 eV at most), and 21 vacancies' formation energies by 0.03 eV on average (1.4% of their size, and 0.13 eV at most). Cells of twice the size moved 14 barriers by 0.09 eV on average (3.0% of their size, and 0.39 eV at most), and 12 vacancies' formation energies by 0.07 eV on average (2.3% of their size, and 0.29 eV at most). VASP in our DFT code's place moved 7 barriers by 0.01 eV on average (0.3% of their size, and 0.02 eV at most), and 4 vacancies' formation energies by 0.01 eV on average (0.3% of their size, and 0.02 eV at most). The search can miss a lower path or form. Of 53 routes that a test searched again, twice as hard and with other potentials, 4 ended with a saddle or a resting form over 0.1 eV lower, and 2 with one that much higher, by up to 23% of the barrier. Binding energies are less sure in proportion. The denser mesh moved 7 of them by 0.03 eV on average (9% of their size, and 0.06 eV at most), and the larger cells moved 10 by 0.04 eV (10%, and 0.14 eV at most).", "doubts": ["Some of these results are doubtful; see the notes after them."], "host": {"name": "IrSi", "structure": "MnP type", "space_group": "Pnma (62)", "r²SCAN lattice constants, Å": [5.54, 3.259, 6.265], "r²SCAN bulk modulus, GPa": 242, "supercell": "96 sites, at least 11.61 Å from their images", "formation energy, eV per atom": {"r²SCAN": -0.73, "PBEsol": -0.73, "RPBE": -0.66, "optB86b-vdW": -0.65}, "r²SCAN mean Bader charges, e": {"Ir": -1.32, "Si": 1.32}, "r²SCAN chemical potentials, in eV from the pure elements'": {"Ir-rich": {"Ir": 0.0, "Si": -1.46}, "Si-rich": {"Ir": -1.46, "Si": 0.0}}}, "values": {"migration barrier, eV": {"r²SCAN": 0.81, "PBEsol": 0.76, "RPBE": 0.75, "optB86b-vdW": 0.77}, "vacancy's formation energy, eV": {"against pure Si": {"PBEsol": 3.62, "RPBE": 3.24, "optB86b-vdW": 3.47}, "Ir-rich": {"PBEsol": 2.17, "RPBE": 1.91, "optB86b-vdW": 2.17}, "Si-rich": {"PBEsol": 3.62, "RPBE": 3.24, "optB86b-vdW": 3.47}}, "activation energy with equilibrium vacancies, eV": {"Ir-rich": {"PBEsol": 2.6, "RPBE": 2.18, "optB86b-vdW": 2.51}, "Si-rich": {"PBEsol": 4.05, "RPBE": 3.51, "optB86b-vdW": 3.81}}, "binding energy of the lowest pair, eV": {"r²SCAN": 0.51, "PBEsol": 0.33, "RPBE": 0.48, "optB86b-vdW": 0.43}, "activation energy at a fixed concentration of vacancies, eV": {"r²SCAN": 0.31, "PBEsol": 0.43, "RPBE": 0.27, "optB86b-vdW": 0.34}, "r²SCAN binding energy of a pair 4.87 Å apart, partly with the quicker settings, eV": 0.1, "the path's highest hop that moves the guest": {"in which": "the guest moves 2.46 Å", "its top over the lowest pair, eV": {"r²SCAN": 0.25, "PBEsol": 0.16, "RPBE": 0.16, "optB86b-vdW": 0.16}}, "directions": "That barrier is for travel along [0 1 0] or any equivalent. A vacancy that goes further than 4.9 Å from the guest wasn't tried, and might open more directions at that barrier.", "migration barrier in all three dimensions (an upper bound), eV": {"r²SCAN": 2.02, "PBEsol": 1.95, "RPBE": 1.83, "optB86b-vdW": 1.82}}, "rates": {"about": "Each is log₁₀ of a rate in s⁻¹, as ν exp(−E/kT) with that functional's energy. ν is 7.4 THz, the frequency in a sine-shaped well of the limiting hop's r²SCAN height, length and mass. That leaves out the entropy and the number of equivalent hops, which can add two or more decades, and an error of 0.1 eV is 0.75 decades at 400 °C.", "one pair's passages over the highest saddle": {"100 °C": {"r²SCAN": 1.9, "PBEsol": 2.6, "RPBE": 2.7, "optB86b-vdW": 2.5}, "400 °C": {"r²SCAN": 6.8, "PBEsol": 7.2, "RPBE": 7.2, "optB86b-vdW": 7.1}, "800 °C": {"r²SCAN": 9.0, "PBEsol": 9.3, "RPBE": 9.3, "optB86b-vdW": 9.3}}}, "the lowest form, in r²SCAN": {"form": "The guest is on a site of Si, 0.15 Å from its centre. Empty site: Si (2.6 Å from the guest).", "guest's nearest atoms' distances, Å": {"Si": [2.52, 3.07], "Ir": [2.58, 2.65, 2.65, 2.67, 2.73, 2.81]}, "guest's Bader charge, e": -0.12, "guest's Bader volume, Å³": 16.4, "guest's moment, μB": 0.0, "relaxation volume, Å³": 0.4, "atoms around the guest (x y z from it, Å)": "Si -1.84 1.55 -0.77; Ir -0.91 -1.79 1.61; Ir -0.84 0.16 -2.50; Ir -0.96 1.94 1.53; Ir 1.92 0.07 -1.84; Ir 1.85 -1.76 0.95; Ir 1.85 1.90 0.92; Si 0.07 -3.07 -0.12; Si 0.14 3.32 -0.09; Si -2.49 0.06 2.25"}, "the highest saddle, in r²SCAN": {"on a hop in which": "an atom of Si moves 1.58 Å", "that atom's nearest atoms' distances, Å": {"Pd": [2.27], "Ir": [2.34, 2.39, 2.42, 2.51, 2.91], "Si": [2.81]}, "guest's nearest atoms' distances, Å": {"Si": [2.27], "Ir": [2.6, 2.63, 2.63, 2.68, 2.7, 2.73]}, "guest's Bader charge, e": -0.33, "guest's Bader volume, Å³": 16.0, "guest's moment, μB": 0.0, "relaxation volume, Å³": 2.9, "atoms around the guest (x y z from it, Å)": "Si -2.15 0.61 -0.39; Ir 1.73 0.07 -1.94; Ir -1.14 -1.77 1.58; Ir 1.65 -1.83 0.93; Ir 1.63 1.92 0.90; Ir -1.17 1.89 1.53; Ir -1.08 0.12 -2.51; Si -0.17 -3.05 -0.17; Si -0.15 3.22 -0.18; Si 2.55 0.05 2.19"}, "path": {"about": "Energies here are r²SCAN's with the quicker settings, over form A, which is the lowest with the final ones. These hops can be repeated without end, and each round advances the guest by 1.63 Å along [0 1 0] on average.", "forms": {"A": {"energy, eV": 0.0, "form": "The guest is on a site of Si, 0.15 Å from its centre. Empty site: Si (2.6 Å from the guest)."}, "B": {"energy, eV": 0.67, "form": "The guest is on a site of Si, 0.18 Å from its centre. Empty or shared sites: Si (2.9 Å from the guest), Si (2.9 Å from the guest). An atom of Si lies off the sites, 2.27 Å from the guest."}}, "hops": [{"from": "A", "to": "B", "in which": "an atom of Si moves 1.58 Å", "top, eV": 0.79}, {"from": "B", "to": "A", "in which": "an atom of Si moves 1.58 Å", "top, eV": 0.79}, {"from": "A", "to": "A", "in which": "the guest moves 2.46 Å", "top, eV": 0.25}]}, "notes_on_the_results": {"doubts": ["A host atom's hop limits the path, and atoms can take wrong sites well under its top. Cycles with two host atoms on wrong sites weren't tried, so the barrier is an upper bound."]}, "run_times": ["r²SCAN relaxation of the perfect supercell, in our DFT code (96 atoms): 40 s on 16 vCPUs (AMD EPYC).", "r²SCAN single points at the full cutoff, on the fine mesh with a search for lower electronic states, and on the coarse mesh, in our DFT code, 9 runs (95 to 96 atoms): 33 to 44 s each on one H100.", "single points in PBEsol, RPBE, optB86b-vdW, in our DFT code, 4 runs (95 to 96 atoms): 10 to 35 s each on one H100.", "relaxations of a reference crystal or molecule in each functional, in our DFT code, 8 runs (1 to 8 atoms): 6 to 105 s each on 8 vCPUs (AMD EPYC, Intel Xeon 6975P-C).", "a search for forms and paths with the learned potential PET-OMat-S 1.0, which only proposes structures (95 atoms): 762 s on 8 vCPUs (AMD EPYC).", "a stretch of the search for the lowest path, which is many r²SCAN relaxations and elastic bands, in our DFT code (95 atoms): 205 s on one H100.", "a search for single sites' forms with the learned potential PET-OMat-S 1.0, which only proposes structures, 2 runs (95 to 96 atoms): 62 to 325 s each on 4 vCPUs (AMD EPYC).", "r²SCAN relaxations of one site, in our DFT code, 2 runs (95 to 96 atoms): 46 to 155 s each on 8 vCPUs (AMD EPYC, AMD EPYC 9755)."]}